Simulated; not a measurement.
{"formula": "Rb4AsH", "space_group": "C2/c", "property": "relaxed structure and formation energy", "method": {"name": "r²SCAN+rVV10", "program": "dft"}, "notes": ["A learned potential took the relaxation's first steps, and DFT finished it. No distortion of lower symmetry was looked for, except any that an order of spins or orbitals brings, so the crystal may be unstable against one.", "The hull is built from a list of measured and predicted phases of these elements, in the same method. Most of those were relaxed by a learned potential and then loosely by DFT, which in a few left the potential's cell as it was.", "A label such as Rb1 counts that element's sites, in the structure's order.", "The formation energy is relative to bcc Rb, grey As and H₂ molecules.", "Our list of phases has no other structure of this formula, so none was compared."], "caution": "Some of these results are doubtful; see the notes after them.", "structure": {"cell": {"a": 10.12, "b": 16.571, "c": 7.52, "beta": 127.76}, "sites": [["Rb", "8f", 0.1381, 0.2063, 0.1258], ["Rb", "8f", 0.237, 0.4739, 0.2605], ["As", "4e", 0, 0.6323, 0.25], ["H", "4e", 0, 0.0732, 0.25]], "relaxed_in": "r²SCAN+rVV10", "before_relaxation": {"source": "a calculated one from the Alexandria database", "space_group": "C2/c", "cell": {"a": 10.351, "b": 16.728, "c": 7.698, "beta": 128.24}, "sites": [["Rb", "8f", 0.142, 0.2065, 0.1262], ["Rb", "8f", 0.2349, 0.4721, 0.2614], ["As", "4e", 0, 0.6315, 0.25], ["H", "4e", 0, 0.0756, 0.25]]}}, "values": {"formation_energy_eV_per_atom": -0.317, "energy_above_hull_meV_per_atom": 56, "cohesive_energy_eV_per_atom": 1.77, "band_gap_eV": 0.65, "gap_is_direct": false, "least_direct_gap_eV": 0.73, "density_g_per_cm3": 2.78, "volume_Å3_per_atom": 41.55, "magnetic_order": "none", "dimensions_of_bonding": 3, "is_polar": false, "nearest_neighbours_Å": {"Rb–H": 3.04, "Rb–As": 3.41}, "neighbours": {"Rb1": "1 H at 3.05 Å and 2 As at 3.41 and 3.50 Å (As–Rb–As 109°) [RbHAs₂, with angles of 106, 109 and 140°]", "Rb2": "2 H at 3.04 and 3.17 Å (92° apart) and 2 As at 3.51 and 3.52 Å (As–Rb–As 110°) [RbH₂As₂, with angles of 92 to 135°]", "As": "8 Rb at 3.41 to 3.52 Å", "H": "6 Rb (2 at 3.04, 2 at 3.05 and 2 at 3.17 Å)"}, "shortest_distances_of_other_pairs_Å": {"Rb–Rb": 3.86}, "lowest_mixture_of_other_formulas": [{"formula": "Rb3As", "space_group": "P6_3cm", "share_of_atoms": 0.667, "formation_energy_eV_per_atom": -0.42, "structure_is_by_analogy": true}, {"formula": "RbH", "space_group": "Fm-3m", "share_of_atoms": 0.333, "formation_energy_eV_per_atom": -0.279, "structure_is_from": "the Materials Project"}], "energy_above_that_mixture_meV_per_atom": 56}, "notes_on_the_results": {"notes": ["With a gap as narrow as this crystal's, r²SCAN+rVV10 can put the wrong valley lowest, as it does in Ge.", "No moments survive from a start with parallel spins.", "The band gap is indirect, from a point near k = (0, 0.83, 0) to Γ. The least direct gap lies at a point near k = (0.14, 0, 0.02). Here k is in the reciprocal axes of the conventional cell.", "At its size, the gap in r²SCAN+rVV10 is typically 20 to 40% too narrow, by our tests, and can be under half the real one."], "on_the_method": {"known_error": "On compounds with a large volume per atom in our tests, it missed measured formation enthalpies by 0.06 eV per atom and volumes by 1.7% on average. Its competing phases and elements may have used any of our builds. Put on one zero, their energies agreed within 0.13 meV per atom in nine of ten, but about one magnetic run in fifty ended in another state."}}, "run_times": {"relaxation_and_ground_state": ["The learned potential PET-MAD, first guess at the structure, which DFT may not use (12 atoms): 13 s on 4 vCPUs (Intel Xeon).", "r²SCAN+rVV10 single point (12 atoms, 3×3×3 k-mesh, spin-polarised): 20 s on 4 vCPUs (Intel Xeon).", "r²SCAN+rVV10 relaxation, 2 runs (12 atoms): 12 s (90 k-points, 2 steps) and 13 s (36 k-points, 7 steps) on 16 vCPUs.", "r²SCAN+rVV10 single point with band energies, 3 runs (12 atoms, 54 k-points): from 9 s (bands at 24 k-points) to 14 s (bands at 92 k-points) on 16 vCPUs (Intel Xeon), summing to 34 s.", "Together these used 18 vCPU-minutes."]}}